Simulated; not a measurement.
{"formula": "Mg4Rh2Ag", "space_group": "R-3m", "property": "plasma frequency and Fermi velocity", "method": {"name": "r²SCAN", "program": "The DFT code and BoltzTraP2 26.3.1", "known_error": "In our tests on 28 metals, its plasma frequencies missed the measured ones by 13% in the median and were mostly too high, most of all in the magnets Fe and FeSn, at 1.7 and 2.6 times the measured."}, "notes": ["BoltzTraP2 interpolated the bands from 512 irreducible k-points. The sums over the Fermi surface are at 300 K, without spin–orbit coupling. The plasma frequency is Drude's, unscreened. All electrons are taken to have one mean free path λ, which isn't calculated. Correlations that make electrons heavier are left out."], "values": {"plasma_frequency_eV": 4.88, "rms_fermi_velocity_1e5_m_per_s": 6.94, "resistivity_times_mean_free_path_1e-16_ohm_m2": 15.5, "lowest_plasma_frequency_eV": 4.5, "highest_plasma_frequency_eV": 5.07, "resistivity_times_mean_free_path_along_best_axis_1e-16_ohm_m2": 14.4, "resistivity_times_mean_free_path_along_worst_axis_1e-16_ohm_m2": 18.0}, "structure": {"cell": {"a": 4.492, "c": 20.917}, "sites": [["Mg", "6c", 0, 0, 0.1326], ["Mg", "6c", 0, 0, 0.3899], ["Rh", "6c", 0, 0, 0.2604], ["Ag", "3a", 0, 0, 0]], "relaxed_in": "r²SCAN", "starting_structure": "a calculated one from the Alexandria database"}, "ground_state": {"method": "r²SCAN", "program": "dft", "energy_above_hull_meV_per_atom": 86, "magnetic_order": "none"}, "notes_on_the_results": {"notes": ["The plasma frequency is 5.07 eV in the ab plane and 4.50 along c, with a root mean square of 4.88. On their own k-mesh, these sums have 0.33 states per eV and atom at the Fermi level.", "The resistivity times λ is 14.4 × 10⁻¹⁶ Ω m² in the ab plane and 18.0 along c, with a harmonic mean of 15.5."]}, "run_times": {"this_property": ["r²SCAN single point with band energies, 2 runs (7 atoms, 392 k-points): 15 s (bands at 88 k-points) and 22 s (bands at 213 k-points) on 4 vCPUs (AMD EPYC).", "r²SCAN single point with band energies, 3 runs (7 atoms, 392 k-points): from 6 s (bands at 320 k-points) to 9 s (bands at 512 k-points) on 16 vCPUs (AMD EPYC), summing to 24 s.", "BoltzTraP2, band interpolation and Boltzmann transport, 3 runs (7 atoms, 4 bands): from 9 s (88 irreducible k-points) to 10 s (213 irreducible k-points) on 4 vCPUs (AMD EPYC), summing to 28 s.", "Together these used 11 vCPU-minutes."]}}